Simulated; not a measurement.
{"formula": "TiPtSn", "space_group": "F-43m", "property": "Seebeck coefficient against doping and temperature", "of": {"carriers": "electrons"}, "method": {"name": "Boltzmann equation at a constant relaxation time, on r²SCAN's bands with spin–orbit coupling", "program": "The DFT code and BoltzTraP2 26.3.1", "known_error": "In our tests on 18 doped crystals with gaps under 1 eV in r²SCAN, it missed 76 measured coefficients by 24 μV/K in the median, and nine in ten by under 100."}, "notes": ["BoltzTraP2 interpolated the bands from 117 k-points that symmetry leaves distinct, and misses further points near the edges by about 1 meV.", "Each mass is that of one parabolic band with as many electrons and the same conductivity or Seebeck coefficient. Those are of the electrons alone, and count the undoped crystal's own among them.", "While one sign of carrier conducts, the coefficient depends on how the relaxation time changes with energy, and not on its length. The second set of values has scattering in proportion to the density of states, which in doped crystals missed measurements by more, nearly always falling short, and sometimes had the wrong sign.", "Doping only moves the Fermi level in the static crystal's bands, which is crude at 10²¹ per cm³. Phonon drag and polarons are left out, and whether the crystal can be so doped or so heated isn't calculated.", "The remaining notes are on the crystal's structure and ground state.", "In an intermetallic compound, boride, carbide or silicide of a transition metal, the gap in r²SCAN can be too wide as well as too narrow.", "With spin–orbit coupling a gap in r²SCAN is usually too narrow, so it needn't be nearer the real one than the gap without."], "caution": "Some of these results are doubtful; see the notes after them.", "structure": {"cell": {"a": 6.188}, "sites": [["Ti", "4a", 0, 0, 0], ["Pt", "4c", 0.25, 0.25, 0.25], ["Sn", "4b", 0.5, 0.5, 0.5]], "relaxed_in": "r²SCAN", "starting_structure": "a measured one from the Crystallography Open Database"}, "values": {"net_doping_per_cm3": [1e+18, 1e+19, 1e+20, 1e+21], "seebeck_coefficient_microvolt_per_K": {"300 K": [-616, -420, -242, -108], "600 K": [-742, -555, -360, -184], "900 K": [-71, -507, -424, -237]}, "seebeck_coefficient_with_scattering_by_density_of_states_microvolt_per_K": {"300 K": [-501, -305, -126, -47], "600 K": [-625, -440, -248, -93], "900 K": [118, -357, -322, -143]}, "conductivity_over_relaxation_time_1e18_per_ohm_m_s": {"300 K": [0.027, 0.27, 2.5, 20], "600 K": [0.02, 0.19, 1.9, 17], "900 K": [0.091, 0.17, 1.4, 13]}, "undoped_seebeck_coefficient_microvolt_per_K": {"600 K": -42, "900 K": 36}, "undoped_seebeck_coefficient_with_scattering_by_density_of_states_microvolt_per_K": {"600 K": 115, "900 K": 203}, "undoped_conductivity_over_relaxation_time_1e18_per_ohm_m_s": {"600 K": 0.0029, "900 K": 0.091}, "undoped_carriers_of_each_sign_per_cm3": {"600 K": 7.6e+16, "900 K": 2.8e+18}, "fermi_level_above_the_conduction_band_bottom_eV": {"300 K": [-0.11, -0.05, 0.01, 0.11], "600 K": [-0.31, -0.19, -0.07, 0.07], "900 K": [-0.45, -0.36, -0.18, 0.01]}, "conductivity_mass_in_electron_masses": {"300 K": [1.0, 1.0, 1.1, 1.4], "600 K": [1.4, 1.5, 1.5, 1.7], "900 K": [2.0, 2.0, 2.0, 2.1]}, "seebeck_mass_in_electron_masses": {"300 K": [2.6, 2.6, 2.9, 4.0], "600 K": [3.7, 3.7, 3.8, 4.2], "900 K": [4.2, 4.2, 4.2, 4.4]}, "highest_power_factor_over_relaxation_time_1e10_W_per_m_K2_s": {"300 K": 23, "600 K": 57, "900 K": 74}, "doping_at_that_power_factor_per_cm3": {"300 K": 8e+20, "600 K": 1e+21, "900 K": 1e+21}, "seebeck_coefficient_at_that_power_factor_microvolt_per_K": {"300 K": -118, "600 K": -184, "900 K": -237}, "gap_of_these_bands_eV": 0.87}, "ground_state": {"method": "r²SCAN", "program": "dft", "energy_above_hull_meV_per_atom": 0, "magnetic_order": "none"}, "notes_on_the_results": {"notes": ["The undoped crystal's own electrons and holes change the coefficient by 10 μV/K or more up to 10¹⁸ per cm³ at 600 K and up to 10¹⁹ at 900 K, and the second set's often at heavier doping and lower temperature too. Those values hang on the gap, and on giving electrons and holes the same relaxation time.", "The bands have a gap of 0.87 eV, against a gap of 0.98 eV without spin–orbit coupling.", "Within 0.3 eV of their bottom, the conduction bands have minima at X (3 valleys). Valleys with a barrier of under 15 meV between them count as one.", "The undoped values hang on the gap, and the coefficient above all on the assumption that electrons and holes have the same relaxation time. At 600 K the two sets disagree even in its sign, so the bands alone don't settle it. At 600 K they hold only for a perfect crystal, since a real one's defects can outnumber so few carriers. At 300 K the gap is too wide for the sums to give them.", "The highest power factor is sought among the dopings of 10¹⁷ to 10²¹ per cm³ that give the coefficient the carriers' own sign, and leave the Fermi level within 0.5 eV of the gap. At 600 and 900 K it is still rising at one of those limits."]}, "run_times": {"this_property": ["r²SCAN+SOC single point with band energies, 3 runs (3 atoms, 6×6×6 k-mesh): from 9 s (bands at 35 k-points) to 19 s (bands at 97 k-points) on 4 vCPUs, summing to 44 s.", "BoltzTraP2, band interpolation and Boltzmann transport (3 atoms, 16 bands, 117 irreducible k-points): 14 s on 4 vCPUs (AMD EPYC).", "BoltzTraP2, band interpolation and search for valleys (3 atoms, 16 bands, 117 irreducible k-points): 5 s on 4 vCPUs (AMD EPYC).", "Together these used 4.2 vCPU-minutes."]}}